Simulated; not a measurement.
{"material": "amorphous Si₀.₉Zn₀.₁O₁.₉ on monolayer MoS₂", "family": "amorphous insulators on monolayer channels", "design": {"channel": "MoS2", "host": "Si", "guest": "Zn", "share": 0.1, "nitrogen": 0}, "what": "one cell of amorphous Si₀.₉Zn₀.₁O₁.₉", "formula": "Zn4O76Si36", "method": "Quenched from the melt with the learned potential PET-MAD, which also gave the vibrations, and relaxed with its cell in r²SCAN (our DFT code). The gap with vibrations is from one snapshot, so its difference from the gap at rest is noisy. A gap is at Γ. It passes over one filled level for every 20 anions, and up to as many empty ones that are spread over fewer than ten atoms. The optical permittivity is from r²SCAN in VASP.", "check_against_measurements": {"summary": "This method failed its check, against 20 barriers for holes by photoemission on MoS₂ and WS₂ of one or more layers. A change of insulator was 1.31 eV off (root mean square), where 0.5 was allowed and predicting no change gives 1.28. The values were 1.0 eV off, and the worst, one each of TiO₂ and ZnO, 2.5 eV. Three changes of channel on silica were 0.95 eV off, against 0.57. Six conduction edges by internal photoemission were from 0.4 eV too low to 1.4 eV too high. These figures are from before hydrogen was tethered to the anions in the melt. The channel's gap, which the barrier for electrons subtracts, is unchecked, as are the density, the permittivity and the bonds.", "properties": {}}, "caveats": ["By our own rule, a cell is partly crystallised if its cations' strongest Bragg peak is over half a perfect crystal's. Glassy ones have 0.15 to 0.4 of it, and some lie between.", "The hybrid's gaps of these glasses can miss those of real films by about 2 eV either way. Silica's is 9.9 eV against a measured 8.9 (Afanas'ev and Stesmans, 2000)."], "quench_ps": 13.8, "partly_crystallised": false, "density_g_cm3": 2.216, "optical_permittivity_zz": 2.108, "gap_ev": {"r2scan": 4.996, "hse06": 6.223, "dielectric_dependent_pbe0": 9.314, "dielectric_dependent_pbe0_with_vibrations": 9.093}, "cations": {"Si": {"anions_around": 4.0, "median_bond_angstrom": 1.619}, "Zn": {"anions_around": 3.5, "median_bond_angstrom": 1.938}}, "largest_force_left_ev_angstrom": 0.043, "structure_from_learned_potential": {"lattice_angstrom": [[12.204, 0.0, 0.0], [0.0, 12.204, 0.0], [0.0, 0.0, 12.204]], "sites_fractional": [["O", 0.4962, 0.1154, 0.5701], ["O", 0.4755, 0.0477, 0.7703], ["O", 0.9041, 0.7571, 0.1778], ["O", 0.8392, 0.2511, 0.617], ["Si", 0.1744, 0.5523, 0.8724], ["Si", 0.6782, 0.7958, 0.3655], ["Si", 0.8703, 0.3711, 0.5679], ["Si", 0.9556, 0.2949, 0.3373], ["O", 0.477, 0.2749, 0.434], ["O", 0.1313, 0.4879, 0.7653], ["O", 0.3574, 0.7768, 0.3344], ["Si", 0.6324, 0.762, 0.9852], ["O", 0.7428, 0.8225, 0.4755], ["O", 0.9802, 0.3531, 0.8405], ["Si", 0.8777, 0.976, 0.6748], ["Si", 0.0488, 0.7791, 0.8929], ["Si", 0.4627, 0.564, 0.5127], ["O", 0.4912, 0.673, 0.2045], ["O", 0.2698, 0.7425, 0.6975], ["Si", 0.7965, 0.6779, 0.1745], ["O", 0.254, 0.174, 0.2553], ["Si", 0.4219, 0.6896, 0.0941], ["O", 0.5028, 0.7414, 0.0058], ["Si", 0.743, 0.1622, 0.5984], ["O", 0.4607, 0.9369, 0.2193], ["O", 0.5468, 0.0865, 0.3496], ["Si", 0.3681, 0.338, 0.4791], ["O", 0.8703, 0.3785, 0.0266], ["O", 0.7386, 0.7012, 0.293], ["O", 0.6628, 0.907, 0.295], ["O", 0.6581, 0.1616, 0.7013], ["O", 0.0906, 0.8324, 0.7772], ["O", 0.6674, 0.5349, 0.7385], ["Si", 0.2129, 0.2994, 0.2802], ["O", 0.591, 0.5625, 0.5401], ["O", 0.5265, 0.5319, 0.9093], ["O", 0.2762, 0.2253, 0.7852], ["O", 0.3803, 0.9348, 0.9264], ["O", 0.9073, 0.1778, 0.9354], ["Si", 0.9928, 0.0522, 0.3327], ["Si", 0.6915, 0.0056, 0.0347], ["Si", 0.8389, 0.7626, 0.5489], ["O", 0.6302, 0.047, 0.1442], ["Zn", 0.9283, 0.8542, 0.0546], ["O", 0.6426, 0.8937, 0.9873], ["O", 0.4091, 0.6771, 0.5593], ["O", 0.029, 0.4775, 0.1357], ["O", 0.8251, 0.5492, 0.1607], ["Si", 0.7023, 0.5504, 0.6107], ["O", 0.9388, 0.7351, 0.4694], ["Si", 0.3887, 0.2699, 0.8464], ["Si", 0.9538, 0.2998, 0.9575], ["Zn", 0.3633, 0.0805, 0.9978], ["O", 0.4403, 0.5742, 0.382], ["O", 0.1737, 0.4717, 0.9783], ["O", 0.1563, 0.8967, 0.5809], ["O", 0.4795, 0.6407, 0.7445], ["O", 0.9973, 0.0233, 0.647], ["Si", 0.1951, 0.8531, 0.7], ["Si", 0.3486, 0.8675, 0.2393], ["O", 0.1097, 0.2946, 0.6725], ["Si", 0.2041, 0.0598, 0.2069], ["O", 0.924, 0.1666, 0.3415], ["Si", 0.4607, 0.6928, 0.3315], ["O", 0.1008, 0.8491, 0.9962], ["O", 0.1881, 0.1065, 0.6147], ["O", 0.3304, 0.7906, 0.1244], ["O", 0.9233, 0.3567, 0.4487], ["Si", 0.3976, 0.9437, 0.793], ["O", 0.0739, 0.062, 0.2248], ["O", 0.3716, 0.3924, 0.8951], ["O", 0.0871, 0.3032, 0.3208], ["Si", 0.2209, 0.2242, 0.6632], ["Si", 0.4015, 0.7268, 0.6823], ["O", 0.8658, 0.8472, 0.6495], ["O", 0.6999, 0.0993, 0.9392], ["Si", 0.1022, 0.0183, 0.567], ["O", 0.6762, 0.1908, 0.4861], ["O", 0.303, 0.5851, 0.858], ["O", 0.4782, 0.2609, 0.7464], ["O", 0.3754, 0.5731, 0.0514], ["Si", 0.5485, 0.1659, 0.4575], ["Si", 0.5854, 0.6042, 0.8148], ["Zn", 0.2465, 0.8886, 0.0032], ["Si", 0.1247, 0.4036, 0.0789], ["Si", 0.0455, 0.3928, 0.7327], ["Si", 0.3951, 0.5175, 0.9284], ["O", 0.4266, 0.2014, 0.9503], ["O", 0.0727, 0.0432, 0.4409], ["O", 0.4532, 0.843, 0.7245], ["O", 0.0992, 0.6557, 0.8959], ["Si", 0.5748, 0.9967, 0.2562], ["O", 0.066, 0.2929, 0.0301], ["O", 0.7125, 0.7131, 0.0779], ["Si", 0.9002, 0.4421, 0.1413], ["O", 0.2907, 0.3545, 0.372], ["O", 0.8532, 0.0105, 0.8027], ["O", 0.4025, 0.4504, 0.5417], ["O", 0.2718, 0.9505, 0.7506], ["O", 0.8879, 0.3547, 0.24], ["Si", 0.5264, 0.1465, 0.698], ["O", 0.9553, 0.4351, 0.6465], ["O", 0.9208, 0.7851, 0.915], ["O", 0.7822, 0.6544, 0.602], ["O", 0.7597, 0.442, 0.5632], ["Zn", 0.9344, 0.8029, 0.334], ["O", 0.3035, 0.2722, 0.5723], ["O", 0.2428, 0.0373, 0.0817], ["Si", 0.8306, 0.0744, 0.9145], ["O", 0.7935, 0.0406, 0.5946], ["O", 0.6538, 0.7054, 0.8679], ["O", 0.2181, 0.3688, 0.1661], ["O", 0.5579, 0.753, 0.396], ["O", 0.9141, 0.9518, 0.3158], ["O", 0.251, 0.9495, 0.2693], ["O", 0.8312, 0.9907, 0.0287]]}, "structure_after_r2scan": {"lattice_angstrom": [[12.492, 0.04, 0.109], [0.04, 12.349, -0.596], [0.109, -0.596, 12.12]], "sites_fractional": [["O", 0.4908, 0.1226, 0.5703], ["O", 0.4712, 0.0665, 0.7681], ["O", 0.8946, 0.7345, 0.1855], ["O", 0.8203, 0.2685, 0.6264], ["Si", 0.1563, 0.5548, 0.8817], ["Si", 0.667, 0.7959, 0.3693], ["Si", 0.866, 0.375, 0.5736], ["Si", 0.9649, 0.2809, 0.3396], ["O", 0.4715, 0.2655, 0.4308], ["O", 0.1206, 0.4592, 0.7897], ["O", 0.356, 0.7906, 0.3397], ["Si", 0.6474, 0.7388, 0.9977], ["O", 0.7317, 0.8379, 0.4772], ["O", 0.9654, 0.3238, 0.834], ["Si", 0.8766, 0.9872, 0.6771], ["Si", 0.0745, 0.7856, 0.9053], ["Si", 0.4677, 0.557, 0.4995], ["O", 0.487, 0.6677, 0.2104], ["O", 0.2776, 0.7567, 0.6963], ["Si", 0.791, 0.6572, 0.187], ["O", 0.2622, 0.1838, 0.2373], ["Si", 0.4302, 0.6893, 0.0972], ["O", 0.5197, 0.7384, 0.0214], ["Si", 0.7333, 0.1737, 0.6094], ["O", 0.472, 0.9265, 0.2205], ["O", 0.5526, 0.0788, 0.3533], ["Si", 0.3647, 0.3356, 0.4726], ["O", 0.8764, 0.3756, 0.0365], ["O", 0.7249, 0.6923, 0.3019], ["O", 0.6645, 0.8956, 0.2914], ["O", 0.6442, 0.1808, 0.7089], ["O", 0.1009, 0.8426, 0.7892], ["O", 0.6251, 0.5543, 0.6972], ["Si", 0.214, 0.3057, 0.2725], ["O", 0.5971, 0.5475, 0.4896], ["O", 0.4993, 0.5237, 0.8676], ["O", 0.2594, 0.2279, 0.7665], ["O", 0.4078, 0.9399, 0.9101], ["O", 0.9108, 0.1733, 0.962], ["Si", 0.0116, 0.0372, 0.3138], ["Si", 0.7055, 0.9897, 0.0407], ["Si", 0.8215, 0.7748, 0.5455], ["O", 0.6365, 0.0347, 0.149], ["Zn", 0.9329, 0.8664, 0.1041], ["O", 0.6792, 0.8654, 0.0022], ["O", 0.4358, 0.6624, 0.5812], ["O", 0.0235, 0.4736, 0.1626], ["O", 0.8194, 0.5296, 0.1905], ["Si", 0.6909, 0.5592, 0.5815], ["O", 0.9235, 0.747, 0.4664], ["Si", 0.3604, 0.2774, 0.8399], ["Si", 0.9567, 0.2949, 0.9599], ["Zn", 0.368, 0.0859, 0.9851], ["O", 0.4203, 0.5872, 0.383], ["O", 0.1565, 0.5056, 0.0027], ["O", 0.156, 0.8936, 0.5867], ["O", 0.4706, 0.6978, 0.7867], ["O", 0.9931, 0.0224, 0.6345], ["Si", 0.1984, 0.8634, 0.7064], ["Si", 0.3575, 0.8727, 0.2437], ["O", 0.0951, 0.2858, 0.6552], ["Si", 0.2252, 0.0606, 0.1993], ["O", 0.9435, 0.1503, 0.3363], ["Si", 0.4516, 0.7001, 0.3376], ["O", 0.1679, 0.8085, 0.9924], ["O", 0.1837, 0.103, 0.5874], ["O", 0.3426, 0.7908, 0.1274], ["O", 0.9279, 0.3387, 0.4584], ["Si", 0.4025, 0.959, 0.7784], ["O", 0.0975, 0.057, 0.2158], ["O", 0.3374, 0.4002, 0.8923], ["O", 0.0925, 0.2982, 0.3205], ["Si", 0.2095, 0.2237, 0.6434], ["Si", 0.4067, 0.7434, 0.6868], ["O", 0.8508, 0.8597, 0.6513], ["O", 0.7066, 0.074, 0.9442], ["Si", 0.0995, 0.0062, 0.5572], ["O", 0.6702, 0.1907, 0.4949], ["O", 0.2805, 0.5889, 0.8568], ["O", 0.4588, 0.2734, 0.7484], ["O", 0.3788, 0.5801, 0.0401], ["Si", 0.5464, 0.1658, 0.461], ["Si", 0.5661, 0.6125, 0.8056], ["Zn", 0.2946, 0.874, 0.9885], ["Si", 0.1212, 0.4178, 0.086], ["Si", 0.0328, 0.3769, 0.7373], ["Si", 0.376, 0.5232, 0.9125], ["O", 0.3876, 0.2173, 0.9451], ["O", 0.0669, 0.0049, 0.4274], ["O", 0.4526, 0.8663, 0.6881], ["O", 0.0744, 0.6531, 0.8729], ["Si", 0.5819, 0.9861, 0.2564], ["O", 0.074, 0.308, 0.0166], ["O", 0.7148, 0.6766, 0.0839], ["Si", 0.9013, 0.4296, 0.1615], ["O", 0.2928, 0.3585, 0.3671], ["O", 0.8709, 0.0158, 0.8105], ["O", 0.4086, 0.4495, 0.5323], ["O", 0.2742, 0.9654, 0.755], ["O", 0.8956, 0.3358, 0.2468], ["Si", 0.5168, 0.1616, 0.6995], ["O", 0.9477, 0.4338, 0.6618], ["O", 0.9618, 0.8271, 0.9566], ["O", 0.7601, 0.669, 0.5853], ["O", 0.7689, 0.4562, 0.5547], ["Zn", 0.9306, 0.8002, 0.3326], ["O", 0.2919, 0.2779, 0.5602], ["O", 0.2701, 0.0232, 0.0768], ["Si", 0.8397, 0.0683, 0.932], ["O", 0.7916, 0.0573, 0.6122], ["O", 0.6606, 0.6742, 0.8764], ["O", 0.2129, 0.3785, 0.1673], ["O", 0.5479, 0.7618, 0.4038], ["O", 0.9442, 0.9328, 0.2626], ["O", 0.2714, 0.9675, 0.2741], ["O", 0.8395, 0.9969, 0.0456]]}, "run_times": ["r²SCAN and HSE06 on the channel in our DFT code, 2 runs (3 to 12 atoms): 8 to 30 s each on 16 vCPUs (AMD EPYC, Intel Xeon).", "melt, quench and vibrations of the glass with PET-MAD, 6 runs (116 atoms): 1,247 to 2,965 s each on 4 vCPUs (AMD EPYC, Intel Xeon).", "r²SCAN relaxation of the glass in our DFT code, 6 runs (116 atoms): 167 to 259 s each on 16 vCPUs (AMD EPYC, Intel Xeon).", "levels of the glass in our DFT code, once with HSE06 and twice with dielectric-dependent PBE0, 6 runs (116 atoms): 216 to 389 s each on 16 vCPUs (AMD EPYC, Intel Xeon).", "melt and quench of the film with PET-MAD, 16 runs (140 atoms): 1,826 to 2,728 s each on 4 vCPUs (AMD EPYC).", "relaxation of the sheet on the film with PET-MAD and D3, 16 runs (176 atoms): 410 to 1,169 s each on 4 vCPUs (AMD EPYC).", "r²SCAN+rVV10 relaxation of the stack in our DFT code, 16 runs (176 atoms): 52 to 173 s each on 16 vCPUs (AMD EPYC, Intel Xeon)."]}